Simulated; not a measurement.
{"formula": "AgCuInF6", "space_group": "C2/c", "property": "band gap", "method": {"name": "HSE06, without phonons or spin–orbit coupling", "program": "dft", "known_error": "In our tests on 44 magnetic insulators of 3d metals, HSE06 missed the measured gap, mostly an edge of absorption, by 0.7 eV on average, and was usually too wide."}, "notes": ["HSE06's band edges were sought on its k-mesh, at points where the ground state's bands lie at or near their edges, and where its own levels pointed to a narrower gap. So a place that symmetry doesn't fix is usually taken from those bands, and is only rough.", "Excitations within a partly filled d shell can absorb light far below this gap.", "HSE06 with spin–orbit coupling isn't set up here for magnets.", "Spin–orbit coupling, which is left out, may change this gap.", "Coordinates of k are in the reciprocal axes of the conventional cell.", "The remaining notes are on the crystal's structure and ground state.", "r²SCAN can choose the wrong magnetic order, or give one to a crystal that really has none."], "caution": "The crystal's structure or ground state is in some doubt; see the notes after the results.", "structure": {"cell": {"a": 5.674, "b": 9.243, "c": 10.074, "beta": 91.24}, "sites": [["Ag", "4a", 0, 0, 0], ["Cu", "4e", 0, 0.3323, 0.25], ["In", "4e", 0, 0.6704, 0.25], ["F", "8f", 0.1309, 0.4891, 0.3553], ["F", "8f", 0.1669, 0.1817, 0.8705], ["F", "8f", 0.1756, 0.1869, 0.3488]], "relaxed_in": "r²SCAN", "starting_structure": "a calculated one from the Alexandria database"}, "values": {"band_gap_eV": 3.37, "gap_type": "indirect", "valence_top_at": "near k = (0.17, 0, 0.24)", "conduction_bottom_at": "zone-boundary point k = (0, 1, 0.5)", "least_direct_gap_eV": 3.45, "least_direct_gap_at": "zone-boundary point k = (0, 1, 0)", "band_gap_with_spin_orbit_eV": null, "sizes_of_the_largest_moments_within_atomic_spheres_μB": {"Cu": 0.83}}, "ground_state": {"method": "r²SCAN", "program": "dft", "energy_above_hull_meV_per_atom": 49, "band_gap_eV": 0.94, "magnetic_order": "antiferromagnetic", "kind_of_order_is_decided_in_this_method": false}, "notes_on_the_results": {"notes": ["The remaining notes are on the crystal's structure and ground state.", "The crystal's relaxation began in space group P-31c with 18 atoms in the primitive cell, and didn't keep that symmetry.", "The magnetic order is undecided, since the lowest states are too close to rank with confidence.", "The gap depends on the order: in r²SCAN and on the same k-points, another state, with a net moment of 1.0 μB per formula unit, has a gap that is 0.08 eV narrower.", "Against the structure on which the magnetic orders were first compared, the lowest one's relaxation strains the crystal by up to 3.9% and shifts atoms by up to 0.16 Å."]}, "run_times": {"this_property": ["HSE06 single point with band energies (18 atoms, 30 k-points, bands at 6 k-points, spin-polarised): 2.0 min on 16 vCPUs (AMD EPYC)."]}}